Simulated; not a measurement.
{"material": "Fm-3m La(100) on Cmcm HfGe₂(010)", "family": "joints between two conductors", "design": {"substrate": "HfGe2", "film": "La Fm-3m", "fit": 1}, "method": "One abrupt interface between two stoichiometric slabs in vacuum, at 0 K, with the film strained to the substrate. Indices are on the axes of each space group's standard setting. Each crystal was relaxed beforehand in r²SCAN+rVV10 in VASP. The learned potential PET-MAD ranked its faces and endings, and with D3 chose the arrangement, and but for magnetic metals and some other magnets set the film's thinning and inner displacements and each slab's far face, which DFT holds as they are. r²SCAN+rVV10 in our DFT code (PAW, 480 eV, dipole correction) relaxed up to 6 Å on each side of the interface, and the same atoms of each slab alone, for up to three pairs of endings. The values are those of the pair with the highest work of separation less the cost of its two cuts, which is the potential's less what the bare slabs gain in DFT.", "check_against_measurements": {"summary": "The works were compared with published values for 30 pairs. The 6 pairs of solid elements, whose values rest on estimated surface energies, were 0.27 J/m² off (root mean square), but the 24 of a metal on a carbide, nitride or boride, mostly measured as liquid drops and then raised by 28% (the median by which the solid metals' calculated surface energies exceed their liquids' measured surface tensions), were 1.3 J/m² too high on average, and their differences hardly beat predicting none (1.15 against 1.26 J/m²). The work functions of 41 faces, nearly all of elements, were 0.31 eV off, and 0.11 eV too low on average. Works between other compounds, and the distance, are unchecked. About a fifth of the library was added after this comparison: most of its magnets, ordered alloys and semimetals, every crystal of over 24 atoms, and those with Pr, Nd or a noble gas.", "properties": {"work of separation": {"bar": "missed, with an error in a change of 1.18 J/m², against a bar of 0.45 and 1.44 for predicting no change", "least_change_taken_as_resolved": "1.45 J/m²"}, "contact potential": {"bar": "missed, with an error in a change of 0.41 eV, against a bar of 0.30 and 0.82 for predicting no change", "least_change_taken_as_resolved": "0.45 eV"}}}, "warnings": ["Nothing tests how far the two crystals would react in time, or whether this interface could be grown. Other faces, endings or oxygen contents can give very different values."], "substrate": {"formula": "HfGe2", "space_group": "Cmcm", "lattice_lengths_A": [3.78, 14.938, 3.733], "face": "(010)", "cells_in_the_ending": 1, "outer_planes_before_relaxing": "Ge₂, Hf at 2.2 Å, Ge at 2.9 Å", "on_the_relaxed_bare_face": "each element's outermost atom lies at a depth of 0.0 Å for Ge and 2.5 Å for Hf", "bare_work_function_eV": 5.19}, "film": {"formula": "La", "space_group": "Fm-3m", "lattice_lengths_A": [5.255, 5.255, 5.255], "face": "(100)", "cells_in_the_ending": 1, "outer_planes_before_relaxing": "La, La at 2.6 Å", "note": "The lattice lengths are the unstrained crystal's, and the bare levels the strained film's.", "bare_work_function_eV": 2.77}, "fit": "1 cell of La(100) on 1 of HfGe₂(010), with [01-1] along [001], in 14.1 Å² and 17 atoms; the film is strained by +1.7% and +0.5% in the plane and −2.7% along its normal", "values": {"work_of_separation_J_per_m2": 3.0, "shortest_distance_across_A": 3.11, "contact_potential_eV": -2.43}, "standard_errors": {}, "definitions": {"work_of_separation_J_per_m2": "The energy to part the interface into two relaxed slabs, with the film still strained.", "shortest_distance_across_A": "The shortest distance between an atom of the substrate and one of the film.", "contact_potential_eV": "The film's work function less the substrate's, on the bare faces that join."}, "search": ["the learned potential PET-MAD, with D3's dispersion, relaxed 32 placings of 2 pairs of endings, and has a work of separation of 2.75 J/m² for this one", "HfGe₂ ends, before relaxing and in one cell of its face, in Ge₂, Hf at 2.2 Å, Ge at 2.9 Å"], "other_endings": ["in the same DFT with HfGe₂ ending in Hf, Ge at 0.7 Å, Ge at 2.5 Å, which ranks 0.79 J/m² behind: contact potential −1.05 eV and work of separation 2.23 J/m², with a bare work function of 3.82 eV for HfGe₂ and La–Ge nearest across (its joined cell's furthest atom, of La, moved 0.21 Å)"], "bonding": "shortest distance across 3.11 Å (La–Ge, the film's atom first); contacts within 1.17 times their covalent radii and 0.7 Å of both atoms' shortest: La–Ge 28.4 per nm² at 3.11–3.12 Å", "structure": {"cell_A": [[3.733, 0.0, 0.0], [0.0, 3.78, 0.0], [0.0, 0.0, 38.4]], "symbols": "Hf Ge Ge Hf Ge Ge Hf Ge Ge Hf Ge Ge La La La La La", "substrate_atoms": 12, "positions_from_the_learned_potential_A": [[2.8, 3.78, 6.81], [0.93, 1.89, 6.65], [2.8, 1.89, 8.78], [0.93, 3.78, 9.51], [0.93, 1.89, 11.64], [2.8, 3.78, 11.64], [2.8, 1.89, 13.79], [0.93, 3.78, 14.49], [2.8, 0.0, 16.27], [0.93, 1.89, 16.89], [0.93, 0.0, 19.07], [2.8, 1.9, 19.09], [2.8, 3.72, 31.75], [0.93, 1.84, 29.42], [2.79, 3.74, 26.76], [0.93, 1.85, 24.4], [2.8, 0.01, 21.6]], "relaxed_positions_A": [[2.8, 3.78, 6.81], [0.93, 1.89, 6.65], [2.8, 1.89, 8.78], [0.93, 3.78, 9.51], [0.93, 1.89, 11.64], [2.8, 3.78, 11.64], [2.8, 1.89, 13.79], [0.93, 3.78, 14.49], [2.8, -0.0, 16.28], [0.93, 1.89, 16.9], [0.93, -0.0, 19.11], [2.8, 1.89, 19.14], [2.8, 3.74, 31.91], [0.94, 1.86, 29.59], [2.8, 3.76, 26.93], [0.93, 1.86, 24.57], [2.8, -0.0, 21.61]], "largest_force_eV_per_A": 0.037}, "run_times": ["structure search with the learned potential PET-MAD and D3 (17 atoms): 77 s on 16 vCPUs (AMD EPYC).", "r²SCAN+rVV10 relaxation of a slab in our DFT code, 5 runs (5 to 17 atoms): 21 to 55 s each on 16 vCPUs (AMD EPYC, Intel Xeon).", "r²SCAN+rVV10 single point of a slab in our DFT code, 5 runs (5 to 17 atoms): 12 to 52 s each on 16 vCPUs (AMD EPYC, Intel Xeon)."]}